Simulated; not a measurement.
{"formula": "Ti4GaPN2", "space_group": "P-6m2", "property": "plasma frequency and Fermi velocity", "method": {"name": "r²SCAN", "program": "The DFT code and BoltzTraP2 26.3.1", "known_error": "In our tests on 28 metals, its plasma frequencies missed the measured ones by 13% in the median and were mostly too high, most of all in the magnets Fe and FeSn, at 1.7 and 2.6 times the measured."}, "notes": ["BoltzTraP2 interpolated the bands from 455 irreducible k-points. The sums over the Fermi surface are at 300 K, without spin–orbit coupling. The plasma frequency is Drude's, unscreened. All electrons are taken to have one mean free path λ, which isn't calculated. Correlations that make electrons heavier are left out."], "structure": {"cell": {"a": 3.077, "c": 12.246}, "sites": [["Ti", "2g", 0, 0, 0.3602], ["Ti", "2h", "1/3", "2/3", 0.1748], ["Ga", "1a", 0, 0, 0], ["P", "1d", "1/3", "2/3", 0.5], ["N", "2i", "2/3", "1/3", 0.264]], "relaxed_in": "r²SCAN", "starting_structure": "a calculated one from the Open Quantum Materials Database"}, "values": {"plasma_frequency_eV": 2.84, "rms_fermi_velocity_1e5_m_per_s": 3.53, "resistivity_times_mean_free_path_1e-16_ohm_m2": 22.5, "lowest_plasma_frequency_eV": 2.82, "highest_plasma_frequency_eV": 2.87, "resistivity_times_mean_free_path_along_best_axis_1e-16_ohm_m2": 21.8, "resistivity_times_mean_free_path_along_worst_axis_1e-16_ohm_m2": 22.8}, "ground_state": {"method": "r²SCAN", "program": "dft", "energy_above_hull_meV_per_atom": 51, "magnetic_order": "none"}, "notes_on_the_results": {"notes": ["The plasma frequency is 2.82 eV in the ab plane and 2.87 along c, with a root mean square of 2.84. On their own k-mesh, these sums have 0.31 states per eV and atom at the Fermi level.", "The resistivity times λ is 22.8 × 10⁻¹⁶ Ω m² in the ab plane and 21.8 along c, with a harmonic mean of 22.5."]}, "run_times": {"this_property": ["r²SCAN single point with band energies, 2 runs (8 atoms, 676 k-points): 34 s (bands at 81 k-points) and 41 s (bands at 192 k-points) on 4 vCPUs (Intel Xeon).", "r²SCAN single point with band energies, 3 runs (8 atoms, 676 k-points): from 7 s (bands at 320 k-points) to 13 s (bands at 455 k-points) on 16 vCPUs, summing to 28 s.", "BoltzTraP2, band interpolation and Boltzmann transport, 3 runs (8 atoms, 8 bands): from 5 s (81 irreducible k-points) to 6 s (455 irreducible k-points) on 4 vCPUs (Intel Xeon), summing to 17 s.", "Together these used 14 vCPU-minutes."]}}